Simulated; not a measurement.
{"formula": "ZnO", "crystal": "ZnO", "space_group": "P6_3mc", "property": "how much a point defect lowers the lattice thermal conductivity", "of": {"defect": "Au on Zn's site", "site": "2b (0.3333, 0.6667, -0.0003)", "charge": 1, "unpaired_electrons": 0, "guest's_distance_from_that_site_in_r²SCAN_Å": 0.62, "masses_amu": {"Au": 197.0, "Zn": 65.4}, "1e20_per_cm3_as_percent_of_the_atoms": 0.12}, "series": ["Defects on Zn's site in ZnO, at a charge of +1, as scatterers of heat", "Au on Zn's site in ZnO, at each charge, as a scatterer of heat", "Au on Zn's site in different crystals, at a charge of +1, as a scatterer of heat"], "method": {"programs": "VASP 6.6.1 for the forces, phono3py 4.13 for three-phonon scattering and the Boltzmann equation, FourPhonon 1.3 for four-phonon scattering, and our own scripts for the sum over the three lowest branches, isotope scattering (by Tamura's formula), relaxations, force constants and T-matrix", "steps": ["The defect's spin and starting structure were taken from a separate search of ours in VASP, among several structures.", "It was relaxed in r²SCAN in supercells of 72 and 192 sites, and from r²SCAN's structure in HSE06 and in PBEsol in 72, each at that method's own lattice constants, in a uniform background charge. Since one k-point can distort a defect in the small supercell, r²SCAN relaxed it there with 3 symmetric ones, and the force that one alone then leaves was taken out of the other two methods' relaxations. Its distances and stretching constants are given for the large supercell in r²SCAN, and for the small one in the other two.", "In each of those, force constants were calculated for the guest and its first neighbours, and for any far-moved or spin-bearing atoms and their neighbours, by moves of ±0.02 Å, with symmetry used for equivalent atoms. In r²SCAN's small supercell that was done for the nearest 20 atoms, out to about the second neighbours, and every method takes the outer ones' part from there. HSE06 and PBEsol take the change from the small supercell to the large one from r²SCAN. Further out, to about 9 Å, the change in the force constants comes from the defect's strain and the pure crystal's third-order constants.", "Each phonon's rate of scattering is the T-matrix's, which holds to all orders for one defect in an endless crystal (after Mingo and others, 2010). It's averaged over the defect's orientations, multiplied by the concentration, and added to the phonon's other rates. A rate that is given for a frequency is a weighted mean over the phonons within about 12% of it, each scaled to it as the fourth power (or within about 20% and as the square, for the pure crystal's). So near a sharp resonance it can be far from the rate at that very frequency. Mass and bonds interfere, so their separate parts don't add up to the whole. A resonance here is a frequency at which one scattering channel's phase shift rises through an odd multiple of π/2, where that channel scatters as strongly as it can. It may be sharp or very broad, and is counted only if the shift goes on by at least 0.1π before it falls back. The shifts are found with the crystal's spectrum smoothed over about 0.2% of its highest frequency, so a resonance that needs a sharper feature of that spectrum, such as a flat band's edge, isn't counted. In 200 tests on coarser grids of frequencies and wavevectors, 96% gave the same result within 3%. In the others the lowest resonance moved by up to 60%, or was found on only one grid.", "The pure crystal was relaxed in each method, at 0 K and with no thermal expansion. HSE06's was relaxed in r²SCAN with the hybrid's change in the forces and stress added, as found in a supercell of 72 atoms.", "Its harmonic force constants come from moving each atom by ±0.02 Å, in r²SCAN in a supercell of 192 atoms. HSE06's and PBEsol's are those, plus the method's own difference from r²SCAN in 72 atoms. Each supercell has one k-point, away from Γ, and a cutoff of 420 eV. The dipoles' long-range part has VASP's Born charges in PBEsol, and the electronic permittivity in r²SCAN from our DFT code. It's multiplied by 1.09 in HSE06 and 0.88 in PBEsol, as fitted to their distant force constants.", "Its third- and fourth-order constants were fitted to the forces in small, randomly shaken supercells, in r²SCAN and in PBEsol. HSE06 has no fit of its own. It takes r²SCAN's, with the third order multiplied by 0.94, the ratio of the two methods' cubic forces in one shaken supercell.", "The conductivity is the lattice's alone, with three-phonon, four-phonon and natural isotope scattering, and is a mean over directions unless one is named. Relaxation times were summed over a mesh of 10,625 wavevectors, except in the three lowest branches, which our own script summed over 6,000 distinct ones that crowd towards Γ. There the three- and four-phonon rates are interpolated, with the three-phonon ones near Γ calculated on meshes two and four times as fine. For longer waves than were calculated, both are taken to fall as the square of the frequency. What the full solution of the Boltzmann equation adds to the relaxation times' result was taken from a mesh of 2,025 wavevectors, and the tunnelling between branches was added."], "known_error": "This method missed our pass mark against measurements at 300 K. For 11 impurities that give few free carriers, r²SCAN's added thermal resistivity is typically off by a factor of 1.6, either way, where the mark was 1.5. The worst three are off by 2.5 to 3, and the conductivity itself typically by 22%. Of 21 pairs of their samples that differ clearly, 15 are in the right order. A twelfth impurity gave no result. No oxide is in that check. It's much worse for dopants that give free carriers. For five in Si, 3C-SiC and GaN, the measured added resistivity is typically four times r²SCAN's, and can be far more, probably because the carriers' own scattering is left out. So these values aren't those of a crystal with that many free carriers. The change in the force constants is cut off beyond the nearest atoms, in every method alike. Against r²SCAN's own forces for a frozen sound wave, on ten dopants, that put the bonds' part of the scattering off by about 10% in the middle of the acoustic band, and by a typical factor of 1.5 (2.7 at worst) at the lowest frequencies tested, either way. Against published calculations of 12 defects, r²SCAN's added resistivity is within 40% for nine. For three shallow dopants it's about two to four times smaller than theirs, which we haven't explained."}, "results": {"r²SCAN": {"mean_conductivity_at_300_K_without_free_carriers_W_per_m_K": {"pure": 45.6, "1e17 per cm³": 45.5, "1e18 per cm³": 44.8, "1e19 per cm³": 39.5, "1e20 per cm³": 24.2, "1e21 per cm³": 8.66}, "defects_per_cm3_that_lower_it_by": {"a tenth": 6.8e+18, "half": 1.2e+20}, "with_1e20_defects_per_cm3": {"fall_at_300_K_percent": 47, "added_thermal_resistivity_at_300_K_m_K_per_kW": 19, "conductivity_at_300_K_with_part_of_the_scattering_W_per_m_K": {"the change of mass alone": 28.5, "the change of the bonds alone": 33.8}, "other_conductivities_W_per_m_K": {"across c, at 300 K": {"pure": 44.1, "with_defects": 23.0}, "along c, at 300 K": {"pure": 48.6, "with_defects": 26.7}, "at 200 K": {"pure": 77.9, "with_defects": 33.0}, "at 400 K": {"pure": 31.5, "with_defects": 19.1}, "at 600 K": {"pure": 18.9, "with_defects": 13.2}, "with boundaries that limit free paths to 20 nm, at 300 K": {"pure": 11.0, "with_defects": 8.68}, "with boundaries that limit free paths to 100 nm, at 300 K": {"pure": 22.2, "with_defects": 14.2}, "with boundaries that limit free paths to 1000 nm, at 300 K": {"pure": 36.3, "with_defects": 19.5}}, "below_which_half_of_the_heat_is_carried_by_relaxation_times_at_300_K": {"frequency_THz": {"pure": 2.4}, "free_path_nm": {"pure": 98}}, "mean_scattering_rates_of_phonons_at_300_K_per_ns": {"1.5 THz": {"by_the_defects": 21, "by_their_mass_alone": 10, "by_their_bonds_alone": 2.2, "in_the_pure_crystal": 14}, "2 THz": {"by_the_defects": 120, "by_their_mass_alone": 85, "by_their_bonds_alone": 9.8, "in_the_pure_crystal": 22}, "3 THz": {"by_the_defects": 53, "by_their_mass_alone": 29, "by_their_bonds_alone": 45, "in_the_pure_crystal": 72}, "4 THz": {"by_the_defects": 53, "by_their_mass_alone": 26, "by_their_bonds_alone": 49, "in_the_pure_crystal": 120}}}, "lowest_resonance": {"frequency_THz": 1.9}, "the_guest's_neighbours": [{"to": "2 O", "distance_Å": 2.01, "stretching_constant_eV_per_Å2": 13.8}, {"to": "2 O", "distance_Å": 2.35, "stretching_constant_eV_per_Å2": 1.5}], "Zn's_neighbours_in_the_pure_crystal": [{"to": "3 O", "distance_Å": 1.97, "stretching_constant_eV_per_Å2": 6.0}, {"to": "1 O", "distance_Å": 1.98, "stretching_constant_eV_per_Å2": 5.6}], "principal_stiffnesses_against_moving_that_atom_alone_eV_per_Å2": {"Au": [5.6, 9.0, 29.8], "Zn in the pure crystal": [10.8, 11.5, 11.5]}}, "HSE06": {"mean_conductivity_at_300_K_without_free_carriers_W_per_m_K": {"pure": 51.5, "1e17 per cm³": 51.4, "1e18 per cm³": 50.4, "1e19 per cm³": 43.7, "1e20 per cm³": 26.1, "1e21 per cm³": 9.6}, "defects_per_cm3_that_lower_it_by": {"a tenth": 5.7e+18, "half": 1e+20}, "with_1e20_defects_per_cm3": {"fall_at_300_K_percent": 49, "added_thermal_resistivity_at_300_K_m_K_per_kW": 19, "conductivity_at_300_K_with_part_of_the_scattering_W_per_m_K": {"the change of mass alone": 31.2, "the change of the bonds alone": 37.9}, "other_conductivities_W_per_m_K": {"across c, at 300 K": {"pure": 50.4, "with_defects": 25.0}, "along c, at 300 K": {"pure": 53.7, "with_defects": 28.1}, "at 200 K": {"pure": 88.8, "with_defects": 36.0}, "at 400 K": {"pure": 35.4, "with_defects": 20.5}, "at 600 K": {"pure": 21.1, "with_defects": 14.2}, "with boundaries that limit free paths to 20 nm, at 300 K": {"pure": 11.0, "with_defects": 8.58}, "with boundaries that limit free paths to 100 nm, at 300 K": {"pure": 22.6, "with_defects": 14.0}, "with boundaries that limit free paths to 1000 nm, at 300 K": {"pure": 39.1, "with_defects": 19.8}}, "below_which_half_of_the_heat_is_carried_by_relaxation_times_at_300_K": {"frequency_THz": {"pure": 2.3}, "free_path_nm": {"pure": 140}}, "mean_scattering_rates_of_phonons_at_300_K_per_ns": {"1.5 THz": {"by_the_defects": 20, "by_their_mass_alone": 8.1, "by_their_bonds_alone": 1.9, "in_the_pure_crystal": 11}, "2 THz": {"by_the_defects": 130, "by_their_mass_alone": 68, "by_their_bonds_alone": 8.3, "in_the_pure_crystal": 18}, "3 THz": {"by_the_defects": 54, "by_their_mass_alone": 34, "by_their_bonds_alone": 44, "in_the_pure_crystal": 66}, "4 THz": {"by_the_defects": 57, "by_their_mass_alone": 29, "by_their_bonds_alone": 49, "in_the_pure_crystal": 130}}}, "lowest_resonance": {"frequency_THz": 2.0}, "the_guest's_neighbours": [{"to": "2 O", "distance_Å": 1.97, "stretching_constant_eV_per_Å2": 16.1}, {"to": "2 O", "distance_Å": 2.26, "stretching_constant_eV_per_Å2": 2.1}], "Zn's_neighbours_in_the_pure_crystal": [{"to": "3 O", "distance_Å": 1.98, "stretching_constant_eV_per_Å2": 5.6}, {"to": "1 O", "distance_Å": 1.99, "stretching_constant_eV_per_Å2": 5.2}], "principal_stiffnesses_against_moving_that_atom_alone_eV_per_Å2": {"Au": [6.8, 10.3, 34.9], "Zn in the pure crystal": [10.6, 11.4, 11.4]}}, "PBEsol": {"mean_conductivity_at_300_K_without_free_carriers_W_per_m_K": {"pure": 44.0, "1e17 per cm³": 43.9, "1e18 per cm³": 43.1, "1e19 per cm³": 38.1, "1e20 per cm³": 23.5, "1e21 per cm³": 8.55}, "defects_per_cm3_that_lower_it_by": {"a tenth": 6.8e+18, "half": 1.2e+20}, "with_1e20_defects_per_cm3": {"fall_at_300_K_percent": 46, "added_thermal_resistivity_at_300_K_m_K_per_kW": 20, "conductivity_at_300_K_with_part_of_the_scattering_W_per_m_K": {"the change of mass alone": 27.5, "the change of the bonds alone": 33.2}, "other_conductivities_W_per_m_K": {"across c, at 300 K": {"pure": 42.8, "with_defects": 22.5}, "along c, at 300 K": {"pure": 46.3, "with_defects": 25.7}, "at 200 K": {"pure": 75.2, "with_defects": 32.3}, "at 400 K": {"pure": 30.4, "with_defects": 18.5}, "at 600 K": {"pure": 17.9, "with_defects": 12.7}, "with boundaries that limit free paths to 20 nm, at 300 K": {"pure": 10.4, "with_defects": 8.16}, "with boundaries that limit free paths to 100 nm, at 300 K": {"pure": 20.8, "with_defects": 13.4}, "with boundaries that limit free paths to 1000 nm, at 300 K": {"pure": 34.5, "with_defects": 18.7}}, "below_which_half_of_the_heat_is_carried_by_relaxation_times_at_300_K": {"frequency_THz": {"pure": 2.2}, "free_path_nm": {"pure": 110}}, "mean_scattering_rates_of_phonons_at_300_K_per_ns": {"1.5 THz": {"by_the_defects": 21, "by_their_mass_alone": 12, "by_their_bonds_alone": 2.2, "in_the_pure_crystal": 13}, "2 THz": {"by_the_defects": 120, "by_their_mass_alone": 97, "by_their_bonds_alone": 9.8, "in_the_pure_crystal": 22}, "3 THz": {"by_the_defects": 52, "by_their_mass_alone": 28, "by_their_bonds_alone": 44, "in_the_pure_crystal": 77}, "4 THz": {"by_the_defects": 51, "by_their_mass_alone": 23, "by_their_bonds_alone": 51, "in_the_pure_crystal": 120}}}, "lowest_resonance": {"frequency_THz": 2.0}, "the_guest's_neighbours": [{"to": "2 O", "distance_Å": 2.0, "stretching_constant_eV_per_Å2": 14.1}, {"to": "2 O", "distance_Å": 2.33, "stretching_constant_eV_per_Å2": 1.6}], "Zn's_neighbours_in_the_pure_crystal": [{"to": "4 O", "distance_Å": 1.97, "stretching_constant_eV_per_Å2": 5.6}], "principal_stiffnesses_against_moving_that_atom_alone_eV_per_Å2": {"Au": [5.5, 8.9, 29.5], "Zn in the pure crystal": [10.4, 10.9, 10.9]}}}, "agreement": "At 300 K, 1e20 of these defects per cm³ lower the mean conductivity by 47% in r²SCAN, 49% in HSE06 and 46% in PBEsol. So the methods agree closely on the added resistivity, whose largest value is 1.04 times the smallest. Beside that of the Zn that it replaces, the guest's mean stiffness is 31% higher in r²SCAN, 55% higher in HSE06 and 37% higher in PBEsol. In every method the change of mass alone scatters more than that of the bonds. The lowest resonance is at 1.9 THz in r²SCAN, 2.0 THz in HSE06 and 2.0 THz in PBEsol.", "structure": {"host": {"cell_in_Å": {"r²SCAN": {"a": 3.241, "c": 5.22}, "HSE06": {"a": 3.255, "c": 5.244}, "PBEsol": {"a": 3.236, "c": 5.225}}, "sites_in_r²SCAN": [["Zn", "2b", 0.3333, 0.6667, -0.0003], ["O", "2b", 0.3333, 0.6667, 0.3793]], "starting_structure": "a measured one from the Crystallography Open Database"}, "the_guest's_place_in_r²SCAN_as_fractions_of_the_cell": [0.156, 0.578, 0.069], "nearby_atoms_in_r²SCAN_in_Å_from_the_guest_with_x_along_a_and_y_in_the_plane_of_a_and_b": [["Au", 0.0, 0.0, 0.0], ["O", 0.62, 0.36, 1.88], ["O", -1.36, -0.79, -1.25], ["O", 2.02, -0.72, -0.96], ["O", 0.38, 2.11, -0.96], ["Zn", -1.16, -0.67, 2.33], ["Zn", -2.88, 0.26, -0.41], ["Zn", -1.21, -2.62, -0.41], ["O", -2.75, 0.25, 1.59], ["O", -1.16, -2.51, 1.59], ["Zn", 0.47, 2.28, 2.33], ["Zn", 2.21, -0.73, 2.33], ["Zn", -1.22, 3.07, -0.36], ["Zn", 2.05, -2.59, -0.36], ["Zn", -1.23, -0.71, -3.21]]}, "notes": {"on all the methods": ["These values are for this defect alone, spread at random, with no clusters or precipitates. The higher concentrations may be far more than the crystal can dissolve.", "A charged defect comes with free carriers or with other defects that balance its charge, and their own scattering is left out, as is any heat that carriers conduct. For a shallow dopant, the free carriers can scatter more than the dopant does.", "The charge's pull on the ions is included only within the supercell. In 16 tests in r²SCAN, carrying it on to 11 Å by Coulomb's law typically raised the added resistivity by about 10% (from −4 to +21%), so it's probably a little low here, unless other charges screen that pull. The rates at the lowest frequencies typically rose by half, and at most nearly threefold, while some others fell. In 56 more tests it moved the lowest resonance by over 10% in about a tenth, and at most by a factor of two.", "In r²SCAN the guest has moved 0.6 Å off the site of the Zn that it replaces, so it isn't a plain substitution.", "Spin–orbit coupling is left out.", "In r²SCAN, the added resistivity at 1e20 per cm³ changes by 4.2% without the finest mesh of wavevectors, by relaxation times, and by 4.4% if the second neighbours' own force constants come from the strain alone.", "The pure crystal's own force constants and scattering rates were calculated once beforehand, in 715 core-hours, which the runs below leave out.", "VASP prints its BRMIX warning once in a charged cell's first, rough run, since that starts from neutral atoms' density. That one is harmless."], "on r²SCAN": ["Its highest filled level lies only 0.15 eV below the lowest empty one of that spin. The force constants are sensitive to that gap, and phonons may also scatter by exciting the electrons, which is left out."], "on HSE06": ["Left free, it lost some of the symmetry of r²SCAN's structure in the small supercell, but gained under 1 meV by that. The single k-point lacks that symmetry too and is the likely cause, so it was relaxed again with the symmetry held, and that is the structure used."], "on PBEsol": ["Its highest filled level lies only 0.24 eV below the lowest empty one of that spin. The force constants are sensitive to that gap, and phonons may also scatter by exciting the electrons, which is left out."]}, "run_times": ["r²SCAN relaxation in VASP, 3 runs (72 to 192 atoms): 863 to 3,479 s each on 32 vCPUs (AMD EPYC).", "r²SCAN relaxation in VASP (72 atoms): 170 s on 16 vCPUs (AMD EPYC).", "r²SCAN force constants in VASP, 4 runs (72 atoms): 890 to 3,185 s each on 16 vCPUs (AMD EPYC).", "the change in the force constants, and the supercell's stability, 8 runs: 1 to 2 s each on 4 vCPUs (AMD EPYC).", "r²SCAN force constants in VASP, 4 runs (192 atoms): 3,962 to 5,296 s each on 32 vCPUs (AMD EPYC, Intel Xeon).", "the T-matrix, and the Boltzmann equation in phono3py, 3 runs: 184 to 214 s each on 16 vCPUs (AMD EPYC, Intel Xeon).", "the scattering's phase shifts, for any resonances, 3 runs: 66 to 85 s each on 16 vCPUs (AMD EPYC).", "HSE06 relaxation in VASP, 2 runs (72 atoms): 1,190 to 1,711 s each on 32 vCPUs (AMD EPYC, Intel Xeon).", "HSE06 force constants in VASP, 4 runs (72 atoms): 1,427 to 2,151 s each on 32 vCPUs (AMD EPYC, Intel Xeon).", "PBEsol relaxation in VASP (72 atoms): 254 s on 16 vCPUs (AMD EPYC).", "PBEsol force constants in VASP (72 atoms): 1,280 s on 16 vCPUs (AMD EPYC)."]}